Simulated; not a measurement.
{"formula": "Sr2AgSn6", "space_group": "Amm2", "property": "electric field gradients and quadrupole couplings", "method": {"name": "r²SCAN", "program": "dft", "known_error": "In our tests on 74 crystals, 83 quadrupole couplings of various elements lay typically 10% from the measured ones, and within 25% four times in five, though small ones can be far off."}, "notes": ["The gradients are for atoms at rest. Vzz is the tensor's principal value of largest size. A coupling is the size of eQVzz/h, for the isotope's tabulated quadrupole moment Q (Stone, IAEA, INDC(NDS)-0833, 2021). A site's number counts its element's sites in the structure's order.", "Spin–orbit coupling is left out, which can move the gradients at and beside Sn. In our tests it moved some heavy elements' by next to nothing, and Bi's in Bi₂Se₃ by over half.", "The remaining notes are on the crystal's structure and ground state.", "r²SCAN puts grey tin, the reference for Sn, about 0.1 eV per atom too far below white tin, the metal (against the real difference in Mehl et al., arXiv:2010.07168). So a metal's formation energy can be about 0.1 eV too high for each Sn atom, as our fit to measured intermetallics also finds, with a wide scatter. That changes its energy above the hull only where elemental Sn is a competing phase."], "caution": "Some of these results are doubtful; see the notes after them.", "structure": {"cell": {"a": 4.624, "b": 4.53, "c": 25.305}, "sites": [["Sr", "2a", 0, 0, 0], ["Sr", "2a", 0, 0, 0.3368], ["Ag", "2b", 0.5, 0, 0.554], ["Sn", "2a", 0, 0, 0.6177], ["Sn", "2a", 0, 0, 0.7314], ["Sn", "2b", 0.5, 0, 0.1188], ["Sn", "2b", 0.5, 0, 0.2325], ["Sn", "2b", 0.5, 0, 0.4477], ["Sn", "2b", 0.5, 0, 0.8796]], "relaxed_in": "r²SCAN", "starting_structure": "a calculated one from the Alexandria database"}, "values": {"sites": {"Sr1": {"Vzz_1e21_V_per_m2": -1.92, "asymmetry": 0.66, "Vzz_axis": "along b", "isotope": "87Sr", "quadrupole_coupling_size_MHz": 14.2, "highest_NQR_line_MHz": 2.28}, "Sr2": {"Vzz_1e21_V_per_m2": -1.91, "asymmetry": 0.74, "Vzz_axis": "along b", "isotope": "87Sr", "quadrupole_coupling_size_MHz": 14.1, "highest_NQR_line_MHz": 2.24}, "Ag": {"Vzz_1e21_V_per_m2": -4.63, "asymmetry": 0.29}, "Sn1": {"Vzz_1e21_V_per_m2": -12.9, "asymmetry": 0.29}, "Sn2": {"Vzz_1e21_V_per_m2": -6.81, "asymmetry": 0.79}, "Sn3": {"Vzz_1e21_V_per_m2": -12.3, "asymmetry": 0.54}, "Sn4": {"Vzz_1e21_V_per_m2": -6.99, "asymmetry": 0.97}, "Sn5": {"Vzz_1e21_V_per_m2": 5.51, "asymmetry": 0.77}, "Sn6": {"Vzz_1e21_V_per_m2": -12.2, "asymmetry": 0.39}}}, "ground_state": {"method": "r²SCAN", "program": "dft", "energy_above_hull_meV_per_atom": 55, "magnetic_order": "none"}, "notes_on_the_results": {"notes": ["At Ag, Sn1, Sn2, Sn3, Sn4, Sn5 and Sn6, a coarser mesh of k-points may change the gradient by up to a quarter, or by 0.04 × 10²¹ V/m² where it is small.", "Where the asymmetry is near 1, Vzz's sign and axis say little."]}, "run_times": {"this_property": ["r²SCAN single point with electric field gradients, 2 runs (9 atoms): 20 s (720 k-points) and 38 s (1,620 k-points) on 16 vCPUs (AMD EPYC)."]}}